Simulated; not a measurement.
{"formula": "Y2ZrIn", "space_group": "P4/mmm", "property": "relaxed structure and formation energy", "method": {"name": "r²SCAN", "program": "dft", "known_error": "On alloys and other crystals with few anions or none in our tests, it missed measured formation enthalpies by 0.05 eV per atom and volumes by 1.5% on average. Its competing phases and elements may have used any of our builds. Put on one zero, their energies agreed within 0.13 meV per atom in nine of ten, but about one magnetic run in fifty ended in another state."}, "notes": ["A learned potential took the relaxation's first steps, and DFT finished it. No distortion of lower symmetry was looked for, except any that an order of spins or orbitals brings, so the crystal may be unstable against one.", "The hull is built from a list of measured and predicted phases of these elements, in the same method. Most of those were relaxed by a learned potential and then loosely by DFT, which in a few left the potential's cell as it was.", "In our tests the cohesive energies of 22 transition metals missed by 0.4 eV per atom on average, and a compound carries its elements' errors in proportion.", "The states at the Fermi level are averaged over about 0.1 eV.", "The formation energy is relative to hcp Y (ferromagnetic in r²SCAN, unlike the real metal; the moments lower that metal by about 40 meV per Y atom), ω-Zr (lower in r²SCAN than its usual form) and tetragonal In.", "Our list of phases has no other structure of this formula, so none was compared."], "caution": "Some of these results are doubtful; see the notes after them.", "values": {"formation_energy_eV_per_atom": -0.244, "energy_above_hull_meV_per_atom": 128, "cohesive_energy_eV_per_atom": 4.33, "band_gap_eV": 0.0, "states_at_fermi_level_per_eV_per_atom": 0.66, "unenhanced_sommerfeld_coefficient_mJ_per_K2_per_mol_of_atoms": 1.57, "density_g_per_cm3": 5.78, "volume_Å3_per_atom": 27.56, "magnetic_order": "antiferromagnetic", "kind_of_order_is_decided_in_this_method": true, "net_moment_μB_per_formula_unit": 0.0, "dimensions_of_bonding": 3, "is_polar": false, "nearest_neighbours_Å": {"Y–In": 3.26, "Y–Zr": 3.37}, "neighbours": {"Y": "4 In at 3.26 Å, 4 Zr at 3.37 Å and 4 Y at 3.59 Å", "Zr": "8 Y at 3.37 Å and 4 Zr at 3.59 Å [cuboctahedron]", "In": "8 Y at 3.26 Å and 4 In at 3.59 Å [cuboctahedron]"}, "lowest_mixture_of_other_formulas": [{"formula": "Y2In", "space_group": "P6_3/mmc", "share_of_atoms": 0.75, "formation_energy_eV_per_atom": -0.495, "structure_is_from": "the Materials Project"}, {"formula": "Zr", "share_of_atoms": 0.25}], "energy_above_that_mixture_meV_per_atom": 128}, "structure": {"cell": {"a": 3.592, "c": 8.547}, "sites": [["Y", "2g", 0, 0, 0.26], ["Zr", "1c", 0.5, 0.5, 0], ["In", "1d", 0.5, 0.5, 0.5]], "relaxed_in": "r²SCAN", "before_relaxation": {"source": "a calculated one from the Alexandria database", "space_group": "P4/mmm", "cell": {"a": 3.489, "c": 8.933}, "sites": [["Y", "2g", 0, 0, 0.2564], ["Zr", "1c", 0.5, 0.5, 0], ["In", "1d", 0.5, 0.5, 0.5]]}}, "notes_on_the_results": {"notes": ["Only some starts reach its moments, and DFT often gives such a metal moments that the real one lacks, so this one's may not be real."]}, "run_times": {"relaxation_and_ground_state": ["The learned potential PET-MAD, first guess at the structure, which DFT may not use (4 atoms): 10 s on 4 vCPUs (AMD EPYC).", "r²SCAN single point, 22 runs: from 5 s (4 atoms, 300 k-points, light settings) to 54 s (8 atoms, 392 k-points, spin-polarised) on 4 vCPUs, summing to 5.7 min.", "r²SCAN relaxation, 4 runs (4 atoms, 384 k-points, spin-polarised, 5 steps): 14 to 24 s each on 4 vCPUs, summing to 69 s.", "r²SCAN relaxation, 3 runs (5 steps): from 10 s (4 atoms, 1,960 k-points) to 30 s (8 atoms, 243 k-points, spin-polarised) on 16 vCPUs (Intel Xeon), summing to 68 s.", "r²SCAN single point with band energies (8 atoms, 392 k-points, bands at 123 k-points, spin-polarised): 26 s on 16 vCPUs (Intel Xeon).", "Together these used 53 vCPU-minutes."]}}